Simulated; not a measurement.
{"formula": "Ti3ZnB4", "space_group": "Pmmm", "property": "relaxed structure and formation energy", "method": {"name": "r²SCAN", "program": "dft", "known_error": "On alloys and other crystals with few anions or none in our tests, it missed measured formation enthalpies by 0.05 eV per atom and volumes by 1.5% on average. Its competing phases and elements may have used any of our builds. Put on one zero, their energies agreed within 0.13 meV per atom in nine of ten, but about one magnetic run in fifty ended in another state."}, "notes": ["A learned potential took the relaxation's first steps, and DFT finished it. No distortion of lower symmetry was looked for, except any that an order of spins or orbitals brings, so the crystal may be unstable against one.", "The hull is built from a list of measured and predicted phases of these elements, in the same method. Most of those were relaxed by a learned potential and then loosely by DFT, which in a few left the potential's cell as it was.", "In our tests the cohesive energies of 22 transition metals missed by 0.4 eV per atom on average, and a compound carries its elements' errors in proportion.", "The states at the Fermi level are averaged over about 0.1 eV.", "A label such as Ti1 counts that element's sites, in the structure's order.", "Our list of phases has no other structure of this formula, so none was compared."], "structure": {"cell": {"a": 3.026, "b": 3.242, "c": 8.252}, "sites": [["Ti", "1a", 0, 0, 0], ["Ti", "2s", 0.5, 0, 0.3073], ["Zn", "1g", 0, 0.5, 0.5], ["B", "2r", 0, 0.5, 0.2132], ["B", "2t", 0.5, 0.5, 0.1079]], "relaxed_in": "r²SCAN", "before_relaxation": {"source": "a calculated one, made by putting other elements into a structure from the Materials Project or the Crystallography Open Database and relaxing it with the learned potential PET-OMat", "space_group": "Pmmm", "cell": {"a": 3.032, "b": 3.254, "c": 8.314}, "sites": [["Ti", "1a", 0, 0, 0], ["Ti", "2s", 0.5, 0, 0.3061], ["Zn", "1g", 0, 0.5, 0.5], ["B", "2r", 0, 0.5, 0.2111], ["B", "2t", 0.5, 0.5, 0.1071]]}}, "values": {"formation_energy_eV_per_atom": -0.893, "energy_above_hull_meV_per_atom": 14, "cohesive_energy_eV_per_atom": 5.93, "band_gap_eV": 0.0, "states_at_fermi_level_per_eV_per_atom": 0.18, "unenhanced_sommerfeld_coefficient_mJ_per_K2_per_mol_of_atoms": 0.43, "density_g_per_cm3": 5.17, "volume_Å3_per_atom": 10.12, "magnetic_order": "none", "dimensions_of_bonding": 3, "is_polar": false, "nearest_neighbours_Å": {"B–B": 1.74, "Ti–B": 2.31, "Zn–B": 2.37}, "neighbours": {"Ti1": "12 B at 2.39 Å and 8 Ti (4 at 2.95, 2 at 3.03 and 2 at 3.24 Å)", "Ti2": "6 B (2 at 2.31 and 4 at 2.35 Å), 4 Zn at 2.73 Å and 7 Ti at 2.95 to 3.24 Å", "Zn": "2 B at 2.37 Å (180° apart), 8 Ti at 2.73 Å and 2 Zn at 3.03 Å", "B1": "2 B at 1.74 Å (120° apart), 6 Ti (4 at 2.35 and 2 at 2.39 Å) and 1 Zn at 2.37 Å", "B2": "3 B (2 at 1.74 and 1 at 1.78 Å) and 6 Ti (2 at 2.31 and 4 at 2.39 Å)"}, "lowest_mixture_of_other_formulas": [{"formula": "Ti3B4", "space_group": "Immm", "share_of_atoms": 0.438, "formation_energy_eV_per_atom": -0.993, "structure_is_from": "the Materials Project"}, {"formula": "TiB2", "space_group": "P6/mmm", "share_of_atoms": 0.375, "formation_energy_eV_per_atom": -1.115, "structure_is_from": "the Materials Project"}, {"formula": "TiZn2", "space_group": "P6_3/mmc", "share_of_atoms": 0.188, "formation_energy_eV_per_atom": -0.29, "structure_is_from": "the Materials Project"}], "energy_above_that_mixture_meV_per_atom": 14}, "notes_on_the_results": {"notes": ["The formation energy is relative to ω-Ti (lower in r²SCAN than its usual form), hcp Zn and α-rhombohedral B.", "No lower state came from starting with parallel spins.", "Its electrons could fill whole bands, but these overlap the next by at least 0.71 eV."]}, "run_times": {"relaxation_and_ground_state": ["The learned potential PET-MAD, first guess at the structure, which DFT may not use (8 atoms): 13 s on 4 vCPUs (AMD EPYC).", "r²SCAN single point, 5 runs (8 atoms): from 4 s (100 k-points, spin-polarised) to 23 s (1,056 k-points) on 4 vCPUs, summing to 53 s.", "r²SCAN relaxation (8 atoms, 432 k-points, 7 steps): 6 s on 16 vCPUs (AMD EPYC).", "r²SCAN single point with band energies (8 atoms, 528 k-points, bands at 440 k-points): 17 s on 4 vCPUs (Intel Xeon 6975P-C).", "Together these used 7.1 vCPU-minutes."]}}